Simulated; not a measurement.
{"formula": "Mg4In", "space_group": "I4/m", "property": "optical response and colour of a metal", "method": {"name": "r²SCAN", "program": "dft", "known_error": "In our tests on 21 metals, its reflectance near 633 nm missed the measured one by 4 percentage points in the median, but by 19 to 28 in copper, TiN and AuAl₂, and in an earlier test by 38 in VN."}, "notes": ["The spectrum is that of independent particles, without local fields or spin–orbit coupling. The free electrons' damping isn't calculated, but taken as 0.1 eV. The transitions between bands are smeared by 0.1 eV, and their lifetimes, which would smooth peaks and dips, are left out.", "A reflectance is a flat surface's at normal incidence, and the colour is that of its mirror reflection in daylight. They and ε are means over polarisations. The film is free-standing and has that mean ε, and the sunlight is AM1.5G. The sphere is far smaller than the wavelength, and a value for a range is a mean over photon energy.", "The lowest plasmon is taken as the first energy at which ε₁ rises through zero with an ε₂ under 2, or under 5 if that zero is sharp. The strongest peak of energy loss can lie far higher. Over 8 eV ε₁ often grazes zero, so the plasmon can be many eV wide, and another zero could have counted. Its energy hasn't been tested against measurement."], "values": {"unscreened_plasma_energy_of_free_electrons_eV": 7.39, "least_unscreened_plasma_energy_over_polarisations_eV": 7.32, "polarisation_of_plasmon_and_onset": "none, as they are those of the mean ε", "lowest_plasmon_eV": 11.39, "interband_onset_eV": null, "reflectance_percent": {"450 nm": 88, "550 nm": 88, "633 nm": 88, "650 nm": 88}, "permittivity_at_633_nm": {"ε1": -34, "ε2": 14}, "interband_ε2": {"0.5 eV": 119, "0.75 eV": 95, "1 eV": 55, "1.25 eV": 44, "1.5 eV": 35, "2 eV": 13, "3 eV": 3.9, "5 eV": 0.76}, "plasmonic_quality_−ε1/ε2_at_633_nm": 2.4, "colour_CIELAB": {"L*": 95, "a*": 0, "b*": 0, "C*": 0}, "sunlight_absorbed_by_an_opaque_piece_percent": 13, "daylight_through_a_10_nm_film_percent": 19, "width_of_hyperbolic_range_eV": 0.0, "absorption_of_a_small_sphere_in_water_um2_per_um3": {"400 to 700 nm": 5.3, "700 to 1350 nm": 1.5}, "mean_interband_ε2_from_800_to_2500_nm": 68}, "structure": {"cell": {"a": 7.062, "c": 4.504}, "sites": [["Mg", "8h", 0.1989, 0.398, 0], ["In", "2a", 0, 0, 0]], "relaxed_in": "r²SCAN", "starting_structure": "a calculated one from the Alexandria database"}, "ground_state": {"method": "r²SCAN", "program": "dft", "energy_above_hull_meV_per_atom": 18, "magnetic_order": "none"}, "notes_on_the_results": {"notes": ["The free electrons' plasma energy is 7.39 eV (7.3 across c and 7.5 along c). With the transitions between bands, the lowest plasmon lies at 11.39 eV, where the mean ε₁ rises through zero and ε₂, with the free electrons' part, is 0.07.", "The mean ε₂ of the transitions between bands is already over 1 at 0.3 eV, the lowest energy that is looked at, so no onset is given. But it falls under 1 higher up. Counting only energies below 5 eV, it stays there longest from 4.57 eV, and that stretch lasts up to 18 eV, as far as is looked. A clear window, in which it stays under 1 just above the plasmon, is looked for only where the plasmon lies under 5 eV.", "At 633 nm, depending on the polarisation, it reflects 89% across c and 87% along c, a contrast of 3 points by the unrounded values.", "The absorption of a small sphere of it in water has no strong, clear peak between 0.5 and 5 eV, but rises to 213 μm² per μm³ by 5 eV. The sphere's plasmon needs ε₁ near −3.5 and a small ε₂."]}, "run_times": {"this_property": ["r²SCAN single point with independent-particle optics (5 atoms, 640 k-points, 33 empty bands, k·p interpolation between the k-points): 4.0 min on 4 vCPUs (AMD EPYC)."]}}